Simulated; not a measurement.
{"formula": "V2Ni6Ir", "space_group": "C2/m", "property": "plasma frequency and Fermi velocity", "method": {"name": "r²SCAN", "program": "The DFT code and BoltzTraP2 26.3.1", "known_error": "In our tests on 28 metals, its plasma frequencies missed the measured ones by 13% in the median and were mostly too high, most of all in the magnets Fe and FeSn, at 1.7 and 2.6 times the measured."}, "notes": ["BoltzTraP2 interpolated the bands from 4591 irreducible k-points. The sums over the Fermi surface are at 300 K, without spin–orbit coupling. The plasma frequency is Drude's, unscreened. All electrons are taken to have one mean free path λ, which isn't calculated. Correlations that make electrons heavier are left out."], "values": {"plasma_frequency_eV": 2.97, "rms_fermi_velocity_1e5_m_per_s": 2.0, "resistivity_times_mean_free_path_1e-16_ohm_m2": 12.2, "lowest_plasma_frequency_eV": 2.76, "highest_plasma_frequency_eV": 3.34, "resistivity_times_mean_free_path_along_best_axis_1e-16_ohm_m2": 9.99, "resistivity_times_mean_free_path_along_worst_axis_1e-16_ohm_m2": 14.1}, "structure": {"cell": {"a": 8.101, "b": 3.534, "c": 7.582, "beta": 110.23}, "sites": [["V", "4i", 0.3279, 0, 0.7664], ["Ni", "4i", 0.0005, 0, 0.6638], ["Ni", "4i", 0.3327, 0, 0.1122], ["Ni", "4i", 0.3344, 0, 0.4469], ["Ir", "2a", 0, 0, 0]], "relaxed_in": "r²SCAN", "starting_structure": "a calculated one from the Alexandria database"}, "ground_state": {"method": "r²SCAN", "program": "dft", "energy_above_hull_meV_per_atom": 35, "magnetic_order": "none"}, "notes_on_the_results": {"notes": ["The plasma frequency is 3.34 eV at 4° from c, 2.77 at 4° from the normal to the bc plane and 2.76 along b, with a root mean square of 2.97. On their own k-mesh, these sums have 0.96 states per eV and atom at the Fermi level.", "The resistivity times λ is 9.99 × 10⁻¹⁶ Ω m² at 10° from c, 13.5 along b and 14.1 at 10° from the normal to the bc plane, with a harmonic mean of 12.2."]}, "run_times": {"this_property": ["r²SCAN single point with band energies, 12 runs (9 atoms, 480 k-points): from 12 s (bands at 796 k-points) to 20 s (bands at 918 k-points) on 16 vCPUs (AMD EPYC), summing to 3.1 min.", "BoltzTraP2, band interpolation and Boltzmann transport, 3 runs (9 atoms, 10 bands): from 5 s (221 irreducible k-points) to 12 s (1,593 irreducible k-points) on 4 vCPUs (AMD EPYC), summing to 22 s.", "BoltzTraP2, band interpolation and Boltzmann transport (9 atoms, 10 bands, 4,591 irreducible k-points): 71 s on 32 vCPUs (AMD EPYC).", "Together these used 90 vCPU-minutes."]}}